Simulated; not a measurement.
{"formula": "CsRb3Cd2Pb2", "space_group": "Pm", "property": "refractive index and optical absorption", "method": {"name": "r²SCAN by independent particles, moved to HSE06's gap, without excitons, local fields, phonons or spin–orbit coupling", "program": "dft", "known_error": "In our tests on 54 crystals with direct gaps over 1.2 eV, it missed the refractive index measured below the gap by 3% on average, while Abbe numbers were about a quarter too high, and absorption near the edge was often only half the measured."}, "notes": ["If p, d or f levels of Pb form a band edge, spin–orbit coupling mixes them, which can brighten a weak or forbidden transition, though not one that parity forbids, and can shrink the spread between polarisations.", "The remaining notes are on the crystal's structure and ground state.", "Without spin–orbit coupling, the gap in r²SCAN of a compound of Pb, Bi or Po can be far wider than the real one, as it is in PbTe and Bi₂Te₃."], "caution": "Some of these results are doubtful; see the notes after them.", "structure": {"cell": {"a": 7.209, "b": 6.87, "c": 7.459, "beta": 105.98}, "sites": [["Cs", "1a", 0, 0, 0], ["Rb", "1a", 0.3428, 0, 0.6641], ["Rb", "1b", 0.0606, 0.5, 0.3582], ["Rb", "1b", 0.7134, 0.5, 0.6928], ["Cd", "2c", 0.5341, 0.2499, 0.1785], ["Pb", "1a", 0.7776, 0, 0.4476], ["Pb", "1b", 0.2792, 0.5, 0.9189]], "relaxed_in": "r²SCAN", "starting_structure": "a calculated one from the Open Quantum Materials Database"}, "values": {"refractive_index_at_long_wavelengths": 3.49, "electronic_permittivity": 12.1, "refractive_index_at_589_nm": 3.4, "refractive_index_at_589_nm_by_polarisation": {"at 49° from a": 3.82, "along b": 3.94, "at 33° from c": 2.2}, "birefringence_at_long_wavelengths": 0.78, "birefringence_at_589_nm": 1.736, "abbe_number": null, "onset_of_direct_absorption_at_1_per_μm_eV": 0.74, "onset_above_band_gap_eV": 0.35, "onset_of_direct_absorption_at_10_per_μm_eV": 1.43, "direct_absorption_at_589_nm_per_μm": 71, "efficiency_of_an_ideal_solar_cell_0.5_μm_thick_by_direct_absorption_percent": 8.2}, "ground_state": {"method": "r²SCAN", "program": "dft", "energy_above_hull_meV_per_atom": 2, "magnetic_order": "none"}, "notes_on_the_results": {"notes": ["Every transition is moved up by 0.09 eV, which makes the least direct gap 0.54 eV, as in HSE06. The band gap in HSE06 is 0.40 eV, and without phonons nothing is absorbed between the two.", "The transition across r²SCAN's least direct gap, at Γ, is weak: its Kane energy 2|p|²/m is 0.18 eV, as a mean over polarisations. The first transition at that point whose mean Kane energy is 1 eV or more lies 0.64 eV higher.", "Some polarisation reaches 1 per μm at 0.57 eV, and at 0.95 eV all of them do, a spread of 0.37 eV. The first polarisation lies at 28° from c and the last along b, 90° apart.", "Up to 8 eV, the mean ε₂, smoothed by 0.1 eV, has peaks of 23 at 2.0 eV and 4.6 at 4.1 eV.", "Light of 589 nm lies above the direct gap, so the index there is the real part of a complex one, which we haven't tested and which can change fast with the wavelength. The mean index doesn't rise from 656 nm to 486, where it is 4.26 and 1.60, so it has no Abbe number.", "Sunlight (AM1.5G) offers 67.0 mA/cm² above the band gap of 0.40 eV, of which a film 500 nm thick on a mirror, with no reflection at its front, absorbs 59.3 by direct transitions. With only the radiative loss of a perfect absorber with that gap, a film's efficiency would be 8.2%.", "Spin–orbit coupling, which is left out, widens the least direct gap by 0.07 eV, and may move the onsets by as much.", "The onsets share the error of HSE06's gap. In our tests on 27 semiconductors to which it gave under 1 eV, HSE06 missed the measured gap by 0.2 eV on average."]}, "run_times": {"this_property": ["HSE06 single point with band energies (8 atoms, 40 k-points, bands at 5 k-points): 30 s on 16 vCPUs (Intel Xeon).", "r²SCAN single point with independent-particle optics (8 atoms, 90 k-points, 111 bands, k·p interpolation between the k-points): 2.6 min on 4 vCPUs (Intel Xeon).", "r²SCAN single point with independent-particle optics (8 atoms, 90 k-points, 1 k-point for the optics, 12 empty bands): 68 s on 4 vCPUs (Intel Xeon).", "Together these used 23 vCPU-minutes."]}}